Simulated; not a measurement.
{"formula": "La2Pt2Sn", "space_group": "P4/mbm", "property": "plasma frequency and Fermi velocity", "method": {"name": "r²SCAN", "program": "The DFT code and BoltzTraP2 26.3.1", "known_error": "In our tests on 28 metals, its plasma frequencies missed the measured ones by 13% in the median and were mostly too high, most of all in the magnets Fe and FeSn, at 1.7 and 2.6 times the measured."}, "notes": ["BoltzTraP2 interpolated the bands from 225 irreducible k-points. The sums over the Fermi surface are at 300 K, without spin–orbit coupling. The plasma frequency is Drude's, unscreened. All electrons are taken to have one mean free path λ, which isn't calculated. Correlations that make electrons heavier are left out."], "structure": {"cell": {"a": 7.937, "c": 3.93}, "sites": [["La", "4g", 0.1752, 0.6752, 0], ["Pt", "4h", 0.3713, 0.8713, 0.5], ["Sn", "2b", 0, 0, 0.5]], "relaxed_in": "r²SCAN", "starting_structure": "a calculated one from the Alexandria database"}, "values": {"plasma_frequency_eV": 3.75, "rms_fermi_velocity_1e5_m_per_s": 5.56, "resistivity_times_mean_free_path_1e-16_ohm_m2": 20.4, "lowest_plasma_frequency_eV": 3.32, "highest_plasma_frequency_eV": 4.5, "resistivity_times_mean_free_path_along_best_axis_1e-16_ohm_m2": 15.3, "resistivity_times_mean_free_path_along_worst_axis_1e-16_ohm_m2": 24.5}, "ground_state": {"method": "r²SCAN", "program": "dft", "energy_above_hull_meV_per_atom": 15, "magnetic_order": "none"}, "notes_on_the_results": {"notes": ["The plasma frequency is 3.32 eV in the ab plane and 4.50 along c, with a root mean square of 3.75. On their own k-mesh, these sums have 0.43 states per eV and atom at the Fermi level.", "The resistivity times λ is 24.5 × 10⁻¹⁶ Ω m² in the ab plane and 15.3 along c, with a harmonic mean of 20.4."]}, "run_times": {"this_property": ["r²SCAN single point with band energies (10 atoms, 180 k-points, bands at 42 k-points): 23 s on 4 vCPUs (AMD EPYC).", "r²SCAN single point with band energies, 4 runs (10 atoms, 180 k-points): from 13 s (bands at 96 k-points) to 30 s (bands at 320 k-points) on 16 vCPUs (AMD EPYC), summing to 78 s.", "BoltzTraP2, band interpolation and Boltzmann transport, 3 runs (10 atoms): from 3 s (8 bands, 42 irreducible k-points) to 5 s (10 bands, 225 irreducible k-points) on 4 vCPUs (AMD EPYC), summing to 12 s.", "Together these used 23 vCPU-minutes."]}}